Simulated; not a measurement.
{"formula": "Na3AmI6", "space_group": "C2", "property": "relaxed structure and formation energy", "method": {"name": "r²SCAN+rVV10", "program": "dft", "known_error": "On compounds of Pa to Cm in our tests, with or without rVV10, it missed over 50 measured formation enthalpies by 0.07 to 0.08 eV per atom and 147 volumes by 2.2% on average."}, "notes": ["DFT took every step of the relaxation. No distortion of lower symmetry was looked for, except any that an order of spins or orbitals brings, so the crystal may be unstable against one.", "The values with spin–orbit coupling rest on a further run, with no atom moved and the spins started along c. All the others leave it out. With Pa to Cm we haven't tested the coupling's effect on the formation energy against measurement, and it can differ much between functionals and between programs.", "The hull is built from a list of measured and predicted phases of these elements, in the same method. Most of those were relaxed by a learned potential and then loosely by DFT, which in a few left the potential's cell as it was.", "In our tests the cohesive energies of Th to Cm missed by up to 1 eV per atom.", "The density takes Am's mass number as 243.", "A label such as Na1 counts that element's sites, in the structure's order.", "Our list of phases has no other structure of this formula, so none was compared.", "Nearly all the compounds of Am from which the hull is built are copies of like elements' compounds, so a missing competing phase is likelier than usual.", "A partly filled 5f shell has several states in r²SCAN, and a calculation can end in one that is up to 0.1 eV per atom above the lowest, with another gap and another ranking of the magnetic orders. In our tests against measurement, r²SCAN bound trivalent americium too weakly, by about 0.8 eV for each Am atom, and tetravalent by 0.4. So it can make americium divalent where it really isn't.", "The moments on americium are the spins alone, without the orbital moment. In trivalent americium, the usual kind, the orbital moment cancels the spin, so americium may really have no moment.", "Americium has no stable isotope, so this crystal is radioactive.", "Its gap is called direct or indirect in the zone of the magnetic cell, which is twice as large as the crystal's primitive cell and folds its bands. r²SCAN puts the filled 5f levels of americium too high and the empty ones too low, so the real gap may be much wider than r²SCAN's, as it was by 1.5 to 2 eV in our tests of three dioxides.", "r²SCAN+rVV10 can choose the wrong magnetic order, or give one to a crystal that really has none."], "caution": "Some of these results are doubtful; see the notes after them.", "values": {"formation_energy_eV_per_atom": -1.407, "energy_above_hull_meV_per_atom": 19, "cohesive_energy_eV_per_atom": 2.88, "band_gap_eV": 0.38, "gap_is_direct": false, "least_direct_gap_eV": 0.46, "density_g_per_cm3": 4.68, "volume_Å3_per_atom": 38.07, "magnetic_order": "antiferromagnetic", "kind_of_order_is_decided_in_this_method": false, "net_moment_μB_per_formula_unit": 0.0, "formation_energy_with_spin_orbit_eV_per_atom": -1.403, "band_gap_with_spin_orbit_eV": 0.32, "dimensions_of_bonding": 3, "is_polar": true, "nearest_neighbours_Å": {"Am–I": 3.1, "Na–I": 3.16}, "neighbours": {"Na1, Na2 and Na3": "6 I at 3.16 to 3.19 Å [NaI₆ octahedron, angles 86 to 93°]", "Am": "6 I (2 at 3.10, 2 at 3.11 and 2 at 3.12 Å) [AmI₆ octahedron]", "I1, I2 and I3": "1 Am at 3.10 to 3.12 Å and 3 Na at 3.16 to 3.19 Å"}, "lowest_mixture_of_other_formulas": [{"formula": "NaI", "space_group": "Fm-3m", "share_of_atoms": 0.6, "formation_energy_eV_per_atom": -1.472, "structure_is_from": "the Materials Project"}, {"formula": "AmI3", "space_group": "Cmcm", "share_of_atoms": 0.4, "formation_energy_eV_per_atom": -1.357, "structure_is_by_analogy": true}], "energy_above_that_mixture_meV_per_atom": 19}, "structure": {"cell": {"a": 7.866, "b": 13.573, "c": 7.602, "beta": 110.25}, "sites": [["Na", "2a", 0, 0, 0], ["Na", "2a", 0, 0.3361, 0], ["Na", "2b", 0, 0.8365, 0.5], ["Am", "2a", 0, 0.6668, 0], ["I", "4c", 0.2463, 0.8302, 0.2487], ["I", "4c", 0.2444, 0.6683, 0.7561], ["I", "4c", 0.2476, 0.5047, 0.249]], "relaxed_in": "r²SCAN+rVV10", "before_relaxation": {"source": "a guess, made by putting other elements into another crystal's structure, with its cell estimated from like compounds, by learned potentials and a fit to DFT's volumes", "space_group": "C2", "cell": {"a": 7.921, "b": 13.606, "c": 7.887, "beta": 109.84}, "sites": [["Na", "2a", 0, 0, 0], ["Na", "2a", 0, 0.3371, 0], ["Na", "2b", 0, 0.835, 0.5], ["Am", "2a", 0, 0.6662, 0], ["I", "4c", 0.2336, 0.8263, 0.2426], ["I", "4c", 0.2394, 0.6714, 0.766], ["I", "4c", 0.2436, 0.5064, 0.2364]]}}, "notes_on_the_results": {"notes": ["Through their 6 I, Na1 and Na2 each share edges with 5 Na and 3 Am, and corners with 2 Na (Na–I–Na 177°). Through its 6 I, Na3 shares edges with 4 Na and 2 Am, and corners with 4 Na (Na–I–Na 177°) and 2 Am. Through its 6 I, Am shares edges with 8 Na, and corners with 2 Na.", "The formation energy is relative to bcc Na, double hcp Am (antiferromagnetic in r²SCAN+rVV10, unlike the real metal) and solid I₂.", "The relaxed crystal is itself among the listed phases, one built by analogy with a form of Na₃GdI₆.", "The magnetic order is undecided, since the lowest states are too close to rank with confidence. The spins lie 7.6 Å or more apart and hardly couple, so they would be paramagnetic at all but the lowest temperatures.", "The gap depends on the order: in r²SCAN+rVV10 and on the same k-points, another state, with a net moment of 6.0 μB per formula unit, has a gap that is 0.14 eV narrower.", "Spin–orbit coupling changes the gap by at most a third, and on average narrows the direct gaps by under a third of the least one, so the bands are taken not to be inverted by it. Its band edges weren't searched for again with spin–orbit coupling, so its gap with that may be too wide."]}, "run_times": {"relaxation_and_ground_state": ["r²SCAN+rVV10 single point (10 atoms, 3×3×3 k-mesh, spin-polarised): 2.8 min on 4 vCPUs (Intel Xeon).", "r²SCAN+rVV10 single point, 8 runs (spin-polarised): from 16 s (10 atoms, 4×4×4 k-mesh, light settings) to 2.5 min (20 atoms, 32 k-points, light settings) on 16 vCPUs, summing to 11 min.", "r²SCAN+rVV10 relaxation, 4 runs (spin-polarised): from 1.9 min (10 atoms, 5×5×5 k-mesh, 2 steps) to 7.7 min (10 atoms, 60 k-points, 9 steps) on 16 vCPUs, summing to 20 min.", "r²SCAN+rVV10 single point with band energies, 4 runs (20 atoms, spin-polarised): from 3.0 min (18 k-points, bands at 18 k-points) to 15 min (72 k-points, bands at 76 k-points) on 16 vCPUs, summing to 34 min.", "r²SCAN+rVV10+SOC single point with band energies (20 atoms, 18 k-points, bands at 18 k-points): 14 min on 16 vCPUs (AMD EPYC).", "Together these used 21 vCPU-hours."]}}